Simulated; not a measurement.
{"formula": "MgNbRuIn", "space_group": "F-43m", "property": "band gap under pressure", "method": {"name": "r²SCAN, from cells of slightly less and more volume with the shape and atoms relaxed, at 0 K", "program": "dft", "known_error": "In our tests of r²SCAN on nine mostly stiff crystals without moments, the gap's dE/d ln V was on average 1.0 eV from the measured one and its dE/dP 7 meV per GPa, though a soft crystal's error per GPa can be many times that."}, "notes": ["The remaining notes are on the crystal's structure and ground state.", "In an intermetallic compound, boride, carbide or silicide of a transition metal, the gap in r²SCAN can be too wide as well as too narrow."], "caution": "Some of these results are doubtful; see the notes after them.", "structure": {"cell": {"a": 6.46}, "sites": [["Mg", "4a", 0, 0, 0], ["Nb", "4c", 0.25, 0.25, 0.25], ["Ru", "4b", 0.5, 0.5, 0.5], ["In", "4d", 0.75, 0.75, 0.75]], "relaxed_in": "r²SCAN", "starting_structure": "a calculated one from the Open Quantum Materials Database"}, "values": {"gap_slope_with_pressure_meV_per_GPa": 0.9, "gap_slope_with_log_volume_eV": -0.13, "least_direct_gap_slope_with_log_volume_eV": -1.84, "hydrostatic_bulk_modulus_GPa": 153}, "ground_state": {"method": "r²SCAN", "program": "dft", "energy_above_hull_meV_per_atom": 70, "band_gap_eV": 0.72, "magnetic_order": "none"}, "notes_on_the_results": {"notes": ["With 2% less and more volume (steps of 0.02 in ln V), and the shape and atoms relaxed, the pressure changes by +3.19 and −2.91 GPa, which is a bulk modulus of 153 GPa.", "The r²SCAN gap changes by +2 meV when squeezed and by −3 meV when stretched, so dE/d ln V is −0.13 eV and dE/dP is 0.9 meV per GPa.", "The least direct gap changes by +37 meV when squeezed and by −37 meV when stretched, so its dE/d ln V is −1.84 eV and its dE/dP is 12.0 meV per GPa.", "A slope of under 1 eV in the volume is within the method's error, so even its sign is unsure."]}, "run_times": {"this_property": ["r²SCAN relaxation in a fixed cell, 3 runs (4 atoms, 8×8×8 k-mesh, 1 step): 7 s each on 4 vCPUs (AMD EPYC), summing to 21 s.", "r²SCAN single point with band energies, 3 runs (4 atoms, 7×7×7 k-mesh, bands at 32 k-points): 6 to 7 s each on 4 vCPUs (AMD EPYC), summing to 20 s.", "Together these used 2.7 vCPU-minutes."]}}